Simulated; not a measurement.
{"formula": "Sr4PdAg2", "space_group": "C2/m", "property": "Bader charges", "method": {"name": "r²SCAN, with Bader's analysis of the density", "program": "our DFT code", "known_error": "In our tests on over 100 crystals, our DFT code's and VASP's mean charges of an element differed by 0.01 e in the median, and by about 0.3 e at most, in perchlorates, where our DFT code's match a calculation with all the electrons."}, "notes": ["Sites are numbered by element in the order of the structure's list, and are given only where an element's atoms differ by 0.05 e or more.", "A Bader charge is not an oxidation state: in a salt it's usually smaller, and in an alloy it also counts how the atoms share the space.", "Our own script averages the atoms' charges, and gives any maximum of the density on a bond between two like atoms of a non-metal or metalloid to those atoms.", "Electrons between the atoms, as in an electride, count as an atom's unless the density has a maximum there."], "structure": {"cell": {"a": 16.205, "b": 4.64, "c": 6.674, "beta": 103.23}, "sites": [["Sr", "4i", 0.1536, 0, 0.8145], ["Sr", "4i", 0.4169, 0, 0.7297], ["Pd", "2a", 0, 0, 0], ["Ag", "4i", 0.2361, 0, 0.3704]], "relaxed_in": "r²SCAN", "starting_structure": "a calculated one from the Alexandria database"}, "values": {"mean_charges_e": {"Sr": 1.17, "Pd": -2.08, "Ag": -1.29}, "charges_of_unlike_sites_e": {"Sr1": 1.21, "Sr2": 1.12}, "mean_basin_volumes_Å3": {"Sr": 27.6, "Pd": 50.6, "Ag": 41.7}}, "ground_state": {"method": "r²SCAN", "program": "our DFT code", "energy_above_hull_meV_per_atom": 36, "magnetic_order": "none"}, "run_times": {"this_property": ["Our DFT code, r²SCAN single point with Bader charges (7 atoms, 405 k-points): 11 s on 16 vCPUs (AMD EPYC)."]}}